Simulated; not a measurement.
{"step": "MoO2I2* → MoOI2* + O*", "covered_by": "B*, 18 in the cell, or 16.2 a nm²", "face": "Mo(321)", "about": "Part of a network of reactions for the thermal atomic layer deposition of Mo on itself. The slab was cut from the crystal at rev-vdW-DF2's lattice (a = 3.149 Å), and is 8.2 Å thick, with its lowest 45% of atoms held. It has narrow (110) terraces, between close-packed steps. In rev-vdW-DF2's tests of this slab with Cl, CO and an adatom, a finer k-mesh than the energies' moved an energy of adsorption by up to 0.02 eV (0.9%), a wider cell (where the site was the same) by 0.010 eV (0.5%), and more held layers by 0.007 eV (0.4%), where the percentages are of those energies' mean size.", "method": "Plane-wave PAW DFT in our DFT code. rev-vdW-DF2 made the structures and vibrations, from starts that learned potentials proposed, and r²SCAN+rVV10, optB88-vdW and RPBE are single points on those structures. optB88-vdW is close kin to rev-vdW-DF2, so their agreement shows little. RPBE has no dispersion, so it binds large fragments too weakly, to the slab and to each other. A star marks what is adsorbed. Energies are electronic, with no zero-point energy unless they say so. PET-MAD ran with D3 dispersion. The slab is Mo66, with its lowest 30 atoms held, in a cell of 1.11 nm² by 25 Å, with a dipole correction. Its k-mesh is 2×2 shifted for structures and 3×3 for energies, which are extrapolated from a Gaussian smearing of 0.2 eV. Each energy had a search for lower electronic states. rev-vdW-DF2's also tested for a magnet, and the other methods have spin only where it found one. In a bond or a structure the slab's atoms are marked (s) and the layer's (l), and z is from the slab's highest atom under the layer alone. Atoms count as bonded within 1.22 times the sum of their covalent radii plus 0.1 Å, and hollows of different stacking aren't told apart. Wavenumbers are with the slab held still, so by the reduced mass the stretch of a bond to one of its atoms is too low, by up to about half where that atom is much the lighter. The layer is held still too, so the stretch of a heavy atom's bond to one of its light atoms can be several times too low. The layer serves as the surface. Its atoms stay near their places in the lowest arrangement found in which all touch the slab, and none of the slab's moves by over about 1.8 Å. Each energy is taken against that layer alone. Whatever the equation names is added to the whole layer. Whether such a layer would form, or last at a process's temperature, isn't tested here. Each reactant and product is at its lowest found, in a cell of its own with the whole layer.", "the_layer_alone_in_rev-vdW-DF2": {"copies_by_their_bonds": {"B to 3 Mo": 10, "B to 4 Mo": 6, "B to 5 Mo": 2}, "contacts_of_bonding_length_between_copies": {"B–B": 26}, "it_rebuilds_the_face": "It moves atoms of the slab by up to about 1.2 Å."}, "search": "The learned potential PET-MAD began 18 scans and 40 guesses with the bonds half made, and refined the lowest. DFT tried 3 of its lowest paths, and a lower one may exist. Moves between sites are taken to be faster than the step.", "known_errors": ["Against 15 barriers of small molecules on Ru, Rh, Ir and NiAl, derived from measurements (three are those of functionals that match molecular beams, one of them RPBE), the mean absolute error was 0.41 eV (46% of the mean size) in rev-vdW-DF2, 0.50 (55%) in r²SCAN+rVV10, 0.35 (39%) in optB88-vdW and 0.16 (18%) in RPBE. On average rev-vdW-DF2 put the 7 from the gas 0.56 eV (77%) too low, the 5 splittings on the surface 0.29 eV (31%) too low and the 3 recombinations 0.28 eV (22%) too high. In rev-vdW-DF2, 29 differences between them of over 0.2 eV (0.87 on average) were 58% off, and 86% had the right sign. So rev-vdW-DF2 missed our pass mark (0.2 eV and 25%, with differences under 50% off and 85% right in sign). RPBE met it. Trends between faces are barely tested. No measured case had a halogen, a precursor or a large ligand, or was on Mo or a silicide.", "In all 26 whole reactions that were checked against tabulated enthalpies (of metal halides, carbonyls and RuO₄), all four methods put the way from the gaseous precursor to the film too far uphill, by a mean 1.6 to 1.9 eV a molecule (47% to 57% of the mean size). Their spread doesn't show this error, and how it's shared among the steps is unknown.", "That check is of clean faces. Among spectators only two values were checked, water's binding among O on Ru and CO's barrier to burning among O on Rh (with 0.44 of a layer, against the measured 0.5), and the mean absolute error was 0.18 eV (20% of the mean size) in rev-vdW-DF2, 0.33 (37%) in r²SCAN+rVV10, 0.18 (21%) in optB88-vdW and 0.27 (30%) in RPBE. These are too few for a pass.", "A lower arrangement may exist. A fragment that is no step's reactant has seldom had such a start.", "Of 161 random states and tops on covered faces, a search twice as long from another seed found one lower by over 0.1 eV for 29 (18%), by 1.12 eV at most, and only a higher one for 25. It found one for 1 of the 2 that had none.", "In 14 random cases with no spin in the narrower cells, VASP's r²SCAN+rVV10 gave the saddles' heights over their two ends within 0.008 eV of this program's on average (1.0% of their mean size), and 0.04 eV at worst."], "outcome": "The top is a saddle that was converged on DFT's forces, with a negative curvature along its mode. DFT relaxations from its two sides gave the structures before and after it. Those could stop at 0.05 eV/Å, so either may be a shelf and no true minimum.", "top_above_the_reactants_eV": {"covered": {"rev-vdW-DF2": 0.91, "r²SCAN+rVV10": 1.05, "optB88-vdW": 0.81, "RPBE": 0.72, "range": "0.33 eV, 38% of their mean size (0.24 eV without RPBE)"}, "clean": {"rev-vdW-DF2": 0.19, "r²SCAN+rVV10": 0.18, "optB88-vdW": 0.15, "RPBE": 0.09}}, "top_above_the_free_molecule_eV": {"covered": {"rev-vdW-DF2": -2.81, "r²SCAN+rVV10": -2.85, "optB88-vdW": -2.82, "RPBE": -0.79, "range": "2.06 eV, 89% of their mean size (0.04 eV without RPBE)", "signs": "agree"}, "clean": {"rev-vdW-DF2": -6.87, "r²SCAN+rVV10": -7.63, "optB88-vdW": -6.74, "RPBE": -4.72}}, "rise_of_the_top_from_the_clean_face_eV": {"rev-vdW-DF2": 4.06, "r²SCAN+rVV10": 4.78, "optB88-vdW": 3.92, "RPBE": 3.93, "range": "0.86 eV, 21% of their mean size (0.86 eV without RPBE)", "signs": "agree"}, "rates": {"about": "By transition-state theory, at kT/h over the highest in free energy of the top and the two sides, with no tunnelling, diffusion or count of equivalent paths. Where two fragments meet, a constant is per site, and is to be multiplied by both coverages. The adsorbate's atoms vibrate harmonically on a rigid slab, with imaginary modes and those under 50 cm⁻¹ raised to that, which understates the entropy of what is loosely bound. They leave out the layer's own vibrations and the entropy of its arrangements. The products apart have no energy here, so no rise to them is counted.", "°C": [200, 300, 400], "forward": {"rev-vdW-DF2_zero_point_change_to_the_top_eV": 0.0, "rev-vdW-DF2_prefactor_over_the_top_at_300_°C_per_s": "2.7e+12", "log10_rate_constant_per_s": {"rev-vdW-DF2": [2.7, 4.4, 5.6], "r²SCAN+rVV10": [1.2, 3.2, 4.6], "optB88-vdW": [3.8, 5.3, 6.4], "RPBE": [4.8, 6.1, 7.1], "range": [3.6, 2.9, 2.5], "range_without_RPBE": [2.6, 2.1, 1.8]}}, "from_the_gas": {"about": "Of an ideal gas that is trapped at every collision, and then either leaves or takes this step, on 15 sites a nm².", "collisions_per_site_and_s_at_10_Pa": [4100.0, 3800.0, 3500.0], "log10_chance_per_collision": {"rev-vdW-DF2": [0.0, 0.0, 0.0], "r²SCAN+rVV10": [0.0, 0.0, 0.0], "optB88-vdW": [0.0, 0.0, 0.0], "RPBE": [0.0, -0.4, -1.1], "range": [0.0, 0.4, 1.1], "range_without_RPBE": [0.0, 0.0, 0.0]}}}, "in_rev-vdW-DF2": {"apart": {"MoO2I2*": "Mo to 4 B and 3 Mo; I to 2 Mo; O to 3 Mo; O to 1 B"}, "along_the_path": {"before": {"eV_against_the_top_on_the_structures_mesh": -0.91, "parting_Mo1–O4_Å": 2.13, "bonded": "Mo to 4 B and 3 Mo; I to 2 Mo; O to 3 Mo; O to 1 B"}, "top": {"eV_against_the_top_on_the_structures_mesh": 0.0, "parting_Mo1–O4_Å": 3.16, "bonded": "Mo to 4 B and 4 Mo; I to 1 Mo; O to 3 Mo; O to 1 B"}, "after": {"eV_against_the_top_on_the_structures_mesh": -1.09, "parting_Mo1–O4_Å": 3.31, "bonded": "Mo to 2 B and 3 Mo; I to 1 Mo; O to 3 Mo; O to 1 B"}}, "at_the_top": {"bonds_to_the_slab_Å": {"Mo1–B(l)": [2.18, 2.29, 2.37, 2.74], "Mo1–Mo(s)": [2.74, 3.04, 3.4, 3.41], "I2–Mo(s)": [2.79], "O4–Mo(s)": [1.95, 2.04, 2.07], "O5–B(l)": [1.33]}, "own_bonds_Å": {"Mo1–I2": 2.94, "Mo1–I3": 2.68, "Mo1–O5": 2.03}, "bader_charge_e": -1.8, "bader_charges_e": {"Mo1": 1.08, "I2": -0.27, "I3": -0.28, "O4": -1.04, "O5": -1.29}, "work_function_eV": {"the_layer_alone": 5.0, "with_it": 5.38}, "wavenumbers_cm-1": "16 43 49 56 85 112 144 166 210 232 364 445 453 562 847", "structure_Å": "Mo1 0.00 0.00 1.30; I2 2.15 1.19 2.92; I3 -1.62 1.15 3.11; O4 -1.48 2.63 0.37; O5 0.10 -1.78 2.28; Mo(s) 1.29 -1.77 -1.29; Mo(s) -0.80 -0.01 -1.32; Mo(s) 0.39 2.42 -0.50; Mo(s) 2.88 1.49 0.25; B(l) -2.11 -1.37 0.21; B(l) 1.26 0.34 -0.59; B(l) -0.69 -2.07 1.25; B(l) 2.16 -0.63 0.56; Mo(s) -2.70 2.00 -1.14; Mo(s) -1.51 4.40 -0.44"}}, "doubts": ["Some of these results are doubtful; see the notes after them."], "notes_on_the_results": {"doubts": ["On PET-MAD 17 of 112 starts of MoO2I2* broke up, so it may split as it lands. Its state is only the lowest that stayed whole.", "On PET-MAD 84 of 112 starts of MoO2I2* on the clean face broke up, so it may split as it lands. Its state is only the lowest that stayed whole.", "On a rigid slab the saddle has no imaginary mode, so its lowest one is left out of the rates.", "The top moves an atom of the slab or the layer by 1.33 Å, so it doesn't simply lie on the face as that was cut."]}, "run_times": ["a search for a fragment's layers with the learned potential PET-MAD (92 atoms): 2,033 s on 16 vCPUs (AMD EPYC).", "anneals by molecular dynamics, and relaxations with a learned potential, and not DFT (84 atoms): 122 s on one shared H100.", "relaxations with a learned potential, and not DFT (84 atoms): 2 s on one shared H100.", "rev-vdW-DF2 relaxation of a slab in our DFT code, 5 runs (84 atoms): 94 to 237 s each on 16 vCPUs (AMD EPYC, Intel Xeon).", "rev-vdW-DF2 single point on a slab in our DFT code, with a search for lower electronic states, 4 runs (84 to 89 atoms): 40 to 768 s each on 16 vCPUs (AMD EPYC, Intel Xeon).", "a search for a fragment's poses with the learned potential PET-MAD (89 atoms): 1,177 s on 16 vCPUs (AMD EPYC).", "a search for a step's saddles with the learned potential PET-MAD (89 atoms): 1,698 s on 16 vCPUs (Intel Xeon).", "rev-vdW-DF2 search for a saddle and its ends in our DFT code, with the learned potential PET-MAD choosing the steps (89 atoms): 1,163 s on 16 vCPUs (AMD EPYC).", "r²SCAN+rVV10 single point on a slab in our DFT code, with a search for lower electronic states, 2 runs (84 to 89 atoms): 192 to 246 s each on 16 vCPUs (AMD EPYC, Intel Xeon).", "optB88-vdW single point on a slab in our DFT code, with a search for lower electronic states, 2 runs (84 to 89 atoms): 105 to 130 s each on 16 vCPUs (Intel Xeon).", "RPBE single point on a slab in our DFT code, with a search for lower electronic states, 2 runs (84 to 89 atoms): 56 to 61 s each on 16 vCPUs (AMD EPYC, Intel Xeon).", "rev-vdW-DF2 force constants of an adsorbate by finite differences in our DFT code (89 atoms): 716 s on 16 vCPUs (Intel Xeon)."]}